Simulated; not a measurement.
{"formula": "Y3Cu9Zn2", "space_group": "Immm", "property": "relaxed structure and formation energy", "method": {"name": "r²SCAN", "program": "dft", "known_error": "On alloys and other crystals with few anions or none in our tests, it missed measured formation enthalpies by 0.05 eV per atom and volumes by 1.5% on average. Its competing phases and elements may have used any of our builds. Put on one zero, their energies agreed within 0.13 meV per atom in nine of ten, but about one magnetic run in fifty ended in another state."}, "notes": ["A learned potential took the relaxation's first steps, and DFT finished it. No distortion of lower symmetry was looked for, except any that an order of spins or orbitals brings, so the crystal may be unstable against one.", "The hull is built from a list of measured and predicted phases of these elements, in the same method. Most of those were relaxed by a learned potential and then loosely by DFT, which in a few left the potential's cell as it was.", "In our tests the cohesive energies of 22 transition metals missed by 0.4 eV per atom on average, and a compound carries its elements' errors in proportion.", "The states at the Fermi level are averaged over about 0.1 eV.", "A label such as Y1 counts that element's sites, in the structure's order.", "The formation energy is relative to hcp Y (ferromagnetic in r²SCAN, unlike the real metal; the moments lower that metal by about 40 meV per Y atom), fcc Cu and hcp Zn.", "Our list of phases has no other structure of this formula, so none was compared."], "values": {"formation_energy_eV_per_atom": -0.22, "energy_above_hull_meV_per_atom": 33, "cohesive_energy_eV_per_atom": 3.82, "band_gap_eV": 0.0, "states_at_fermi_level_per_eV_per_atom": 0.52, "unenhanced_sommerfeld_coefficient_mJ_per_K2_per_mol_of_atoms": 1.24, "density_g_per_cm3": 7.28, "volume_Å3_per_atom": 15.78, "magnetic_order": "none", "dimensions_of_bonding": 3, "is_polar": false, "nearest_neighbours_Å": {"Cu–Cu": 2.43, "Cu–Zn": 2.47, "Y–Cu": 2.89}, "neighbours": {"Y1": "12 Cu (4 at 2.89 and 8 at 3.22 Å), 4 Zn at 3.30 Å and 2 Y at 3.66 Å", "Y2": "14 Cu at 2.89 to 3.26 Å, 2 Zn at 3.03 Å and 1 Y at 3.66 Å", "Cu1": "4 Cu at 2.43 Å, 4 Zn at 2.74 Å and 4 Y at 3.21 Å", "Cu2": "4 Cu (1 at 2.43, 2 at 2.47 and 1 at 2.55 Å), 2 Zn at 2.58 Å and 4 Y (1 at 2.89, 2 at 2.96 and 1 at 3.26 Å) [1 more Cu at 3.05 Å]", "Cu3": "4 Cu (2 at 2.47, 1 at 2.52 and 1 at 2.55 Å), 1 Zn at 2.47 Å and 5 Y (2 at 2.89, 1 at 3.10 and 2 at 3.22 Å)", "Zn": "8 Cu (2 at 2.47, 4 at 2.58 and 2 at 2.74 Å) and 4 Y (2 at 3.03 and 2 at 3.30 Å)"}, "shortest_distances_of_other_pairs_Å": {"Zn–Zn": 3.56}, "lowest_mixture_of_other_formulas": [{"formula": "YCu5", "space_group": "P6/mmm", "share_of_atoms": 0.714, "formation_energy_eV_per_atom": -0.194, "structure_is_from": "the Materials Project"}, {"formula": "YZn2", "space_group": "Imma", "share_of_atoms": 0.214, "formation_energy_eV_per_atom": -0.453, "structure_is_by_analogy": true}, {"formula": "YCu2", "space_group": "Imma", "share_of_atoms": 0.071, "formation_energy_eV_per_atom": -0.244, "structure_is_from": "the Materials Project"}], "energy_above_that_mixture_meV_per_atom": 33}, "structure": {"cell": {"a": 4.166, "b": 8.687, "c": 12.212}, "sites": [["Y", "2a", 0, 0, 0], ["Y", "4i", 0, 0, 0.2997], ["Cu", "2d", 0.5, 0, 0.5], ["Cu", "8l", 0, 0.283, 0.1249], ["Cu", "8l", 0, 0.355, 0.3277], ["Zn", "4h", 0, 0.205, 0.5]], "relaxed_in": "r²SCAN", "before_relaxation": {"source": "a calculated one from the Alexandria database", "space_group": "Immm", "cell": {"a": 4.177, "b": 8.824, "c": 12.382}, "sites": [["Y", "2a", 0, 0, 0], ["Y", "4i", 0, 0, 0.2996], ["Cu", "2d", 0.5, 0, 0.5], ["Cu", "8l", 0, 0.2835, 0.127], ["Cu", "8l", 0, 0.3581, 0.3298], ["Zn", "4h", 0, 0.203, 0.5]]}}, "notes_on_the_results": {"notes": ["No lower state came from starting with parallel or opposed spins."]}, "run_times": {"relaxation_and_ground_state": ["The learned potential PET-MAD, first guess at the structure, which DFT may not use (14 atoms): 12 s on 4 vCPUs (AMD EPYC).", "r²SCAN single point, 8 runs (14 atoms): from 16 s (135 k-points, light settings) to 59 s (135 k-points, spin-polarised, light settings) on 4 vCPUs, summing to 4.1 min.", "r²SCAN single point, 4 runs: from 11 s (14 atoms, 400 k-points) to 39 s (28 atoms, 72 k-points, spin-polarised, light settings) on 16 vCPUs (Intel Xeon), summing to 1.8 min.", "r²SCAN relaxation, 2 runs (14 atoms, 5 steps): 18 s (189 k-points) and 29 s (400 k-points) on 16 vCPUs (Intel Xeon).", "r²SCAN single point with band energies (14 atoms, 288 k-points, bands at 193 k-points): 33 s on 16 vCPUs (Intel Xeon).", "Together these used 67 vCPU-minutes."]}}